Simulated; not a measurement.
{"formula": "La12Ga5Al", "space_group": "Immm", "property": "relaxed structure and formation energy", "method": {"name": "r²SCAN", "program": "dft", "known_error": "On alloys and other crystals with few anions or none in our tests, it missed measured formation enthalpies by 0.05 eV per atom and volumes by 1.5% on average. Its competing phases and elements may have used any of our builds. Put on one zero, their energies agreed within 0.13 meV per atom in nine of ten, but about one magnetic run in fifty ended in another state."}, "notes": ["A learned potential took the relaxation's first steps, and DFT finished it. No distortion of lower symmetry was looked for, except any that an order of spins or orbitals brings, so the crystal may be unstable against one.", "The hull is built from a list of measured and predicted phases of these elements, in the same method. Most of those were relaxed by a learned potential and then loosely by DFT, which in a few left the potential's cell as it was.", "The states at the Fermi level are averaged over about 0.1 eV.", "A label such as La1 counts that element's sites, in the structure's order.", "The formation energy is relative to double hcp La, α-Ga and fcc Al.", "Our list of phases has no other structure of this formula, so none was compared."], "caution": "Some of these results are doubtful; see the notes after them.", "structure": {"cell": {"a": 10.117, "b": 10.398, "c": 10.894}, "sites": [["La", "8l", 0, 0.1943, 0.2456], ["La", "8m", 0.2951, 0, 0.3296], ["La", "8n", 0.2697, 0.1721, 0], ["Ga", "2a", 0, 0, 0], ["Ga", "4g", 0, 0.3527, 0], ["Ga", "4j", 0.5, 0, 0.1184], ["Al", "2c", 0.5, 0.5, 0]], "relaxed_in": "r²SCAN", "before_relaxation": {"source": "a calculated one from the Alexandria database", "space_group": "Immm", "cell": {"a": 10.127, "b": 10.267, "c": 10.878}, "sites": [["La", "8l", 0, 0.1947, 0.25], ["La", "8m", 0.2916, 0, 0.3296], ["La", "8n", 0.2705, 0.1748, 0], ["Ga", "2a", 0, 0, 0], ["Ga", "4g", 0, 0.3507, 0], ["Ga", "4j", 0.5, 0, 0.1205], ["Al", "2c", 0.5, 0.5, 0]]}}, "values": {"formation_energy_eV_per_atom": -0.421, "energy_above_hull_meV_per_atom": 51, "cohesive_energy_eV_per_atom": 4.03, "band_gap_eV": 0.0, "states_at_fermi_level_per_eV_per_atom": 0.89, "unenhanced_sommerfeld_coefficient_mJ_per_K2_per_mol_of_atoms": 2.09, "density_g_per_cm3": 5.92, "volume_Å3_per_atom": 31.84, "magnetic_order": "ferromagnetic", "kind_of_order_is_decided_in_this_method": false, "net_moment_μB_per_formula_unit": 1.32, "dimensions_of_bonding": 3, "is_polar": false, "nearest_neighbours_Å": {"Ga–Ga": 2.58, "La–Ga": 3.1, "La–Al": 3.43}, "neighbours": {"La1": "3 Ga (1 at 3.14, 1 at 3.35 and 1 at 3.51 Å), 1 Al at 3.43 Å and 9 La at 3.72 to 4.04 Å", "La2": "3 Ga (1 at 3.10 and 2 at 3.18 Å), 1 Al at 3.52 Å and 9 La at 3.71 to 4.02 Å", "La3": "4 Ga (2 at 3.21, 1 at 3.26 and 1 at 3.31 Å), 9 La at 3.58 to 4.02 Å and 1 Al at 4.13 Å", "Ga1": "8 La (4 at 3.26 and 4 at 3.35 Å)", "Ga2": "1 Ga at 3.06 Å and 8 La (2 at 3.14, 4 at 3.18 and 2 at 3.31 Å)", "Ga3": "1 Ga at 2.58 Å and 8 La (2 at 3.10, 4 at 3.21 and 2 at 3.51 Å)", "Al": "12 La (4 at 3.43, 4 at 3.52 and 4 at 4.13 Å) [icosahedron]"}, "lowest_mixture_of_other_formulas": [{"formula": "La5Ga3", "space_group": "P4/ncc", "share_of_atoms": 0.667, "formation_energy_eV_per_atom": -0.557, "structure_is_from": "the Materials Project"}, {"formula": "La3Al", "space_group": "P6_3/mmc", "share_of_atoms": 0.222, "formation_energy_eV_per_atom": -0.259, "structure_is_from": "the Materials Project"}, {"formula": "La3Ga", "space_group": "P2_1/c", "share_of_atoms": 0.111, "formation_energy_eV_per_atom": -0.38, "structure_is_from": "our own calculations"}], "energy_above_that_mixture_meV_per_atom": 51}, "notes_on_the_results": {"notes": ["The magnetic order is undecided, since the lowest states are too close to rank with confidence. DFT often gives a metal weak moments that the real one lacks, so this one's may not be real."]}, "run_times": {"relaxation_and_ground_state": ["The learned potential PET-MAD, first guess at the structure, which DFT may not use (18 atoms): 9 s on 4 vCPUs (Intel Xeon).", "r²SCAN single point, 3 runs (18 atoms): from 28 s (72 k-points, light settings) to 56 s (16 k-points, spin-polarised) on 4 vCPUs (Intel Xeon), summing to 1.9 min.", "r²SCAN single point, 8 runs: from 27 s to 3.5 min (both of those: 18 atoms, 72 k-points, spin-polarised, light settings) on 16 vCPUs (Intel Xeon), summing to 14 min.", "r²SCAN relaxation (18 atoms, 72 k-points, 7 steps): 21 s on 16 vCPUs (AMD EPYC).", "r²SCAN single point with band energies (18 atoms, 192 k-points, bands at 90 k-points, spin-polarised): 2.4 min on 16 vCPUs (Intel Xeon).", "Together these used 4.6 vCPU-hours."]}}